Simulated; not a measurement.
{"formula": "Ti5Ge3N", "space_group": "P6_3/mcm", "property": "relaxed structure and formation energy", "method": {"name": "r²SCAN", "program": "dft", "known_error": "On alloys and other crystals with few anions or none in our tests, it missed measured formation enthalpies by 0.05 eV per atom and volumes by 1.5% on average. Its competing phases and elements may have used one too. Put on one zero, their energies agreed within 0.13 meV per atom in nine of ten, but about one magnetic run in fifty ended in another state."}, "notes": ["A learned potential took the relaxation's first steps, and DFT finished it. No distortion of lower symmetry was looked for, except any that an order of spins or orbitals brings, so the crystal may be unstable against one.", "The hull is built from a list of measured and predicted phases of these elements, in the same method. Most of those were relaxed by a learned potential and then loosely by DFT, which in a few left the potential's cell as it was.", "In our tests the cohesive energies of 22 transition metals missed by 0.4 eV per atom on average, and a compound carries its elements' errors in proportion.", "The states at the Fermi level are averaged over about 0.1 eV.", "A label such as Ti1 counts that element's sites, in the structure's order.", "The formation energy is relative to ω-Ti (lower in r²SCAN than its usual form), diamond Ge and N₂ molecules.", "Our list of phases has no other structure of this formula, so none was compared."], "values": {"formation_energy_eV_per_atom": -1.053, "energy_above_hull_meV_per_atom": 0, "cohesive_energy_eV_per_atom": 5.48, "band_gap_eV": 0.0, "states_at_fermi_level_per_eV_per_atom": 0.51, "unenhanced_sommerfeld_coefficient_mJ_per_K2_per_mol_of_atoms": 1.19, "density_g_per_cm3": 6.14, "volume_Å3_per_atom": 14.16, "magnetic_order": "none", "dimensions_of_bonding": 3, "is_polar": false, "nearest_neighbours_Å": {"Ti–N": 2.14, "Ti–Ge": 2.62, "Ti–Ti": 2.62}, "neighbours": {"Ti1": "8 Ti (2 at 2.62 and 6 at 3.26 Å) and 6 Ge at 2.62 Å", "Ti2": "2 N at 2.14 Å (75° apart), 5 Ge (2 at 2.65, 1 at 2.75 and 2 at 2.95 Å) and 10 Ti (2 at 2.93, 4 at 3.12 and 4 at 3.26 Å)", "Ge": "9 Ti at 2.62 to 2.95 Å and 2 Ge at 2.97 Å", "N": "6 Ti at 2.14 Å [NTi₆ octahedron, angles 87 to 93°]"}, "lowest_mixture_of_other_formulas": [{"formula": "Ti5Ge4", "space_group": "Pnma", "share_of_atoms": 0.667, "formation_energy_eV_per_atom": -0.737, "structure_is_from": "the Materials Project"}, {"formula": "Ti3GeN", "space_group": "Cmcm", "share_of_atoms": 0.185, "formation_energy_eV_per_atom": -1.261, "structure_is_from": "OQMD"}, {"formula": "TiN", "space_group": "Fm-3m", "share_of_atoms": 0.148, "formation_energy_eV_per_atom": -1.943, "structure_is_from": "the Materials Project"}], "energy_above_that_mixture_meV_per_atom": -40}, "structure": {"cell": {"a": 7.497, "c": 5.238}, "sites": [["Ti", "4d", "1/3", "2/3", 0], ["Ti", "6g", 0.226, 0, 0.25], ["Ge", "6g", 0.5931, 0, 0.25], ["N", "2b", 0, 0, 0]], "relaxed_in": "r²SCAN", "before_relaxation": {"source": "a guess, made by putting other elements into another crystal's structure, and relaxing or resizing it with learned potentials", "space_group": "P6_3/mcm", "cell": {"a": 7.475, "c": 5.297}, "sites": [["Ti", "4d", "1/3", "2/3", 0], ["Ti", "6g", 0.2247, 0, 0.25], ["Ge", "6g", 0.5934, 0, 0.25], ["N", "2b", 0, 0, 0]]}}, "notes_on_the_results": {"notes": ["The relaxed crystal is itself among the listed phases, one built by analogy with a form of Zr₅Sn₃N.", "No lower state came from starting with parallel or opposed spins."]}, "run_times": {"relaxation_and_ground_state": ["The learned potential PET-MAD, first guess at the structure, which DFT may not use (18 atoms): 12 s on 4 vCPUs (AMD EPYC).", "r²SCAN single point, 9 runs (18 atoms): from 14 s (175 k-points, light settings) to 36 s (175 k-points, spin-polarised, light settings) on 4 vCPUs (AMD EPYC), summing to 3.4 min.", "r²SCAN single point, 4 runs: from 7 s (18 atoms, 490 k-points) to 47 s (36 atoms, 126 k-points, spin-polarised, light settings) on 16 vCPUs (AMD EPYC), summing to 1.8 min.", "r²SCAN relaxation (18 atoms, 175 k-points, 6 steps): 11 s on 16 vCPUs (AMD EPYC).", "r²SCAN single point with band energies (18 atoms, 216 k-points, bands at 104 k-points): 18 s on 16 vCPUs (AMD EPYC).", "Together these used 50 vCPU-minutes."]}}